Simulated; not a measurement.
{"material": "amorphous SiO₂/largely crystalline HfO₂ with an oxide layer of 75% B and 25% Zr", "family": "dipole layers between amorphous silica and largely crystalline hafnia", "design": {"dopant": "B", "codopant": "Zr", "share": 25}, "added_cations_1e14_per_cm2": {"B": 5.44, "Zr": 1.81}, "method": "Learned potentials made this structure. NEP89 quenched the two films, and PET-MAD relaxed them, and then, with every mass set to 25 u, melted the middle of the stack at 5000 K, held it at 3200 K for 4.5 ps, cooled it to 1400 K in 9 ps and then to 100 K, and relaxed it. r²SCAN at 500 eV (PAW, Γ point, dipole correction) then relaxed it for up to 12 steps, towards 0.12 eV/Å. Atoms tagged 0 stayed where the potentials put them, and those tagged 2 moved as one body. The undoped stacks' and crystalline oxides' values were calculated beforehand in the DFT code, with the same PAW files. A threshold shift is the vacuum step of a blank, which is the same stack with a layer of HfO₂, less this stack's.", "check_against_measurements": "This method missed its check: for six elements, differences between mean shifts were 0.32 V off, where 0.25 was allowed and predicting no change gives 0.44. That supports a large change's direction, and not its size. The other quantities are unchecked. No measured shift was compared for B. No measured shift was compared for Zr.", "limits": "There is no silicon channel, gate metal or fixed charge, and the layer was put at the interface by hand. The potentials have no explicit long-range electrostatics. PET-MAD's energies favour large dipoles more than r²SCAN's do, so it probably exaggerates differences between layers. The slab's free faces can set its gap. The melt's height is fixed by an assumed volume for each oxide, which the added thickness mostly repeats.", "note": "This is one small glass. Its step scatters from glass to glass by 0.6 to 1.2 V, depending on the layer, so only the mean of many is a prediction. A state's shares are as the DFT code divides it among the atoms, and another division would give other shares.", "zero_of_the_shifts": "The blank only adds HfO₂ to HfO₂, which should shift nothing, yet its vacuum step lies 0.26 ± 0.05 V from that of the stack with no layer, for an unknown cause. So the zero of these shifts is unsure by about that much, and those from the blank were mostly more negative than the measured ones. This layer's mean shift is negative from the blank and positive from the stack with no layer, so the calculation doesn't show which way it moves a threshold.", "threshold_shift_of_all_cells_V": {"mean": -0.006, "standard_error": 0.083, "cells": 126, "mean_from_the_stack_with_no_layer": 0.252}, "r2SCAN": {"vacuum_step_hafnia_less_silica_eV": -0.332, "slab_gap_eV": 4.098, "highest_filled_state_shares": {"Si": 0.0, "O": 0.95, "Hf": 0.05, "Zr": 0.0, "B": 0.0}, "lowest_empty_state_shares": {"Si": 0.35, "O": 0.62, "Hf": 0.03, "Zr": 0.0, "B": 0.0}, "threshold_shift_V": -1.463, "largest_force_left_eV_per_angstrom": 0.782, "dopants": {"B": {"effective_coordination_number": 3.15, "oxygen_bond_angstrom": 1.384, "share_of_its_oxygens_on_Si": 0.19, "share_of_its_oxygens_on_Hf": 0.5}, "Zr": {"effective_coordination_number": 4.62, "oxygen_bond_angstrom": 2.022, "share_of_its_oxygens_on_Si": 0.3, "share_of_its_oxygens_on_Hf": 0.4}}, "Si_O_Si_bridges": 44, "oxygens_on_one_Si": 8, "O_O_bonds": 0}, "structure_from_the_learned_potentials": {"cell_angstrom": [10.5, 10.5, 29.0], "elements": "Si O O Si O O Si O O O O O O O O O O O Si Si O Si O O O O Si Si O O Si O O Si Si O Si O Si Si O O O O Si Si O O O O O O O Si Si O O O Si Si Si O O Si O O O Si O O O Si O O O O Hf O O O O Hf O O O O Hf O O O O O O Hf O Hf O O Hf O O O O Hf Hf Hf Hf Hf O Hf Hf Hf Hf O Hf Hf Hf O Hf O O O O Hf O Hf O O O O O O O O O O Hf O O Hf O Hf O O O O Zr B O O O B B B B O O O O O O O Zr O B", "tags": "001001101000110110010000100110111011001001111000011011011100100101110101111211211112112222121222212212221121211121221122111221112212122211222112111111111111111111111", "positions_angstrom": [[9.808, 4.388, 6.13], [6.827, 3.411, 7.924], [8.485, 5.866, 11.374], [0.954, 9.727, 6.577], [6.502, 7.398, 5.581], [4.957, 6.804, 9.947], [3.028, 4.514, 9.312], [2.878, 5.903, 8.486], [8.627, 7.823, 9.835], [0.759, 0.532, 5.592], [5.803, 4.938, 6.133], [9.678, 7.114, 7.585], [5.725, 5.922, 12.149], [2.755, 1.808, 11.966], [9.866, 4.404, 7.745], [2.785, 8.136, 9.423], [1.043, 1.138, 10.361], [4.779, 7.23, 7.418], [6.358, 0.833, 6.565], [10.038, 1.391, 10.703], [8.28, 4.0, 5.736], [10.03, 7.358, 6.022], [0.396, 3.266, 5.637], [7.738, 0.859, 7.464], [6.499, 4.301, 10.314], [0.888, 8.255, 5.896], [6.811, 3.658, 6.327], [9.305, 7.303, 11.222], [1.907, 9.606, 11.354], [4.859, 0.7, 7.281], [0.04, 3.459, 8.859], [3.137, 7.192, 11.837], [4.68, 5.827, 17.742], [3.263, 0.778, 7.716], [5.843, 3.281, 9.23], [3.45, 4.845, 10.857], [3.914, 7.117, 8.762], [10.159, 9.804, 7.599], [5.48, 0.92, 11.184], [6.037, 6.415, 6.777], [4.265, 3.652, 8.743], [9.123, 2.536, 14.318], [5.907, 1.775, 9.833], [1.571, 3.769, 9.131], [4.322, 6.176, 11.326], [0.844, 1.93, 6.442], [7.196, 6.24, 7.935], [6.655, 10.052, 5.584], [10.175, 5.834, 5.455], [10.088, 2.606, 19.162], [9.717, 2.957, 10.113], [2.39, 1.992, 7.005], [0.475, 7.367, 11.058], [2.626, 0.554, 10.83], [7.415, 8.677, 5.979], [8.714, 8.211, 12.424], [9.578, 1.172, 12.201], [3.122, 0.961, 9.27], [9.21, 0.554, 8.111], [8.287, 7.394, 8.353], [9.55, 1.06, 13.82], [6.299, 2.237, 5.721], [8.869, 8.301, 5.334], [2.042, 8.073, 10.924], [10.222, 1.77, 7.642], [7.499, 4.021, 12.778], [6.715, 0.016, 11.735], [7.064, 5.061, 11.632], [7.6, 8.695, 7.621], [9.072, 0.532, 9.698], [2.43, 9.941, 7.245], [7.814, 3.485, 14.249], [7.426, 0.939, 17.723], [9.558, 0.307, 20.061], [5.96, 5.52, 20.017], [6.23, 9.061, 23.655], [4.203, 6.615, 19.543], [2.651, 5.25, 19.967], [2.732, 9.064, 23.656], [7.535, 8.647, 17.072], [6.6, 0.097, 19.987], [6.284, 9.648, 18.244], [4.69, 0.488, 18.053], [4.477, 6.658, 21.652], [7.888, 5.693, 17.437], [6.512, 2.767, 14.847], [4.475, 2.66, 23.228], [9.728, 6.622, 23.613], [0.979, 9.383, 21.843], [2.729, 3.809, 23.666], [7.47, 3.478, 17.154], [6.226, 1.367, 23.599], [2.356, 3.951, 15.211], [2.729, 10.498, 22.123], [0.971, 1.412, 21.643], [6.231, 10.498, 22.126], [4.475, 1.408, 21.643], [0.404, 0.511, 14.475], [9.73, 0.002, 22.129], [9.73, 9.066, 23.661], [2.355, 7.982, 16.957], [4.48, 9.381, 21.837], [7.979, 1.411, 21.647], [4.48, 7.914, 23.233], [0.891, 0.99, 19.513], [8.05, 1.642, 19.558], [0.976, 2.66, 23.233], [0.981, 4.238, 19.136], [6.224, 3.809, 23.656], [0.562, 7.56, 19.8], [8.977, 7.453, 17.475], [6.073, 1.854, 16.52], [7.982, 7.914, 23.234], [5.704, 8.55, 14.325], [6.227, 5.249, 22.132], [2.728, 5.25, 22.139], [1.298, 9.646, 15.555], [2.347, 2.603, 19.33], [0.98, 7.916, 23.238], [9.727, 1.37, 23.604], [4.812, 3.019, 17.628], [2.91, 0.266, 19.974], [5.782, 0.156, 15.475], [9.729, 5.252, 22.14], [7.982, 6.66, 21.651], [3.044, 9.433, 18.355], [0.079, 8.043, 16.179], [6.271, 2.803, 19.654], [7.98, 4.134, 21.846], [7.983, 9.383, 21.841], [2.578, 7.863, 19.653], [2.729, 6.621, 23.609], [4.911, 8.458, 19.041], [2.725, 1.367, 23.594], [0.978, 4.136, 21.851], [6.232, 6.618, 23.604], [4.283, 1.907, 19.452], [0.966, 9.536, 18.89], [4.474, 4.131, 21.841], [7.977, 2.663, 23.233], [9.726, 3.811, 23.665], [6.07, 4.521, 18.346], [10.157, 5.461, 20.012], [0.975, 6.663, 21.655], [0.583, 6.634, 17.976], [1.073, 4.203, 17.171], [3.623, 7.321, 15.366], [5.428, 9.36, 15.415], [2.159, 0.175, 16.94], [5.119, 2.08, 12.274], [3.895, 5.607, 14.422], [7.96, 4.626, 16.561], [1.691, 4.726, 16.104], [3.82, 2.439, 12.535], [1.167, 7.146, 16.789], [3.702, 3.52, 13.352], [1.685, 6.122, 15.865], [4.226, 10.435, 11.095], [8.389, 0.0, 14.229], [4.758, 8.766, 16.469], [8.246, 4.748, 15.249], [2.594, 8.676, 14.438], [7.269, 9.354, 13.167], [9.192, 8.043, 19.256], [3.319, 4.367, 14.313]]}, "structure_after_r2SCAN": {"cell_angstrom": [10.5, 10.5, 29.0], "elements": "Si O O Si O O Si O O O O O O O O O O O Si Si O Si O O O O Si Si O O Si O O Si Si O Si O Si Si O O O O Si Si O O O O O O O Si Si O O O Si Si Si O O Si O O O Si O O O Si O O O O Hf O O O O Hf O O O O Hf O O O O O O Hf O Hf O O Hf O O O O Hf Hf Hf Hf Hf O Hf Hf Hf Hf O Hf Hf Hf O Hf O O O O Hf O Hf O O O O O O O O O O Hf O O Hf O Hf O O O O Zr B O O O B B B B O O O O O O O Zr O B", "tags": "001001101000110110010000100110111011001001111000011011011100100101110101111211211112112222121222212212221121211121221122111221112212122211222112111111111111111111111", "positions_angstrom": [[9.808, 4.388, 6.13], [6.827, 3.411, 7.924], [8.466, 5.888, 11.4], [0.954, 9.727, 6.577], [6.502, 7.398, 5.581], [4.955, 6.776, 9.942], [3.025, 4.511, 9.31], [2.878, 5.903, 8.486], [8.631, 7.807, 9.837], [0.759, 0.532, 5.592], [5.803, 4.938, 6.133], [9.678, 7.114, 7.585], [5.7, 5.9, 12.164], [2.712, 1.792, 11.982], [9.866, 4.404, 7.745], [2.802, 8.15, 9.407], [1.009, 1.126, 10.375], [4.779, 7.23, 7.418], [6.358, 0.833, 6.565], [10.008, 1.411, 10.713], [8.28, 4.0, 5.736], [10.03, 7.358, 6.022], [0.396, 3.266, 5.637], [7.738, 0.859, 7.464], [6.516, 4.308, 10.322], [0.888, 8.255, 5.896], [6.811, 3.658, 6.327], [9.341, 7.294, 11.213], [1.914, 9.592, 11.349], [4.859, 0.7, 7.281], [0.038, 3.449, 8.851], [3.133, 7.176, 11.806], [4.203, 6.107, 17.754], [3.263, 0.778, 7.716], [5.844, 3.307, 9.232], [3.447, 4.824, 10.86], [3.914, 7.117, 8.762], [10.159, 9.804, 7.599], [5.458, 0.977, 11.169], [6.037, 6.415, 6.777], [4.265, 3.652, 8.743], [9.136, 2.606, 14.36], [5.874, 1.804, 9.809], [1.569, 3.767, 9.115], [4.316, 6.159, 11.322], [0.844, 1.93, 6.442], [7.196, 6.24, 7.935], [6.655, 10.052, 5.584], [10.175, 5.834, 5.455], [9.636, 2.886, 19.195], [9.71, 2.97, 10.106], [2.39, 1.992, 7.005], [0.504, 7.336, 11.0], [2.605, 0.554, 10.837], [7.415, 8.677, 5.979], [8.858, 8.248, 12.412], [9.503, 1.246, 12.202], [3.085, 0.959, 9.266], [9.21, 0.554, 8.111], [8.287, 7.394, 8.353], [9.543, 1.126, 13.83], [6.299, 2.237, 5.721], [8.869, 8.301, 5.334], [2.051, 8.063, 10.903], [10.222, 1.77, 7.642], [7.489, 4.031, 12.816], [6.747, 0.121, 11.635], [7.06, 5.057, 11.661], [7.6, 8.695, 7.621], [9.064, 0.542, 9.695], [2.43, 9.941, 7.245], [7.781, 3.496, 14.302], [7.011, 1.233, 17.787], [9.123, 0.551, 20.119], [5.453, 5.797, 20.044], [5.766, 9.301, 23.715], [3.726, 6.95, 19.594], [2.11, 5.627, 19.997], [2.268, 9.304, 23.716], [7.348, 8.957, 17.173], [6.138, 0.33, 19.989], [5.872, 9.907, 18.143], [4.25, 0.761, 18.116], [4.012, 6.898, 21.712], [7.529, 5.97, 17.353], [6.488, 2.719, 14.855], [4.011, 2.901, 23.288], [9.264, 6.862, 23.673], [0.514, 9.623, 21.903], [2.264, 4.049, 23.726], [7.015, 3.754, 17.183], [5.762, 1.608, 23.659], [2.056, 3.923, 15.173], [2.265, 10.738, 22.183], [0.507, 1.653, 21.703], [5.766, 10.739, 22.186], [4.01, 1.648, 21.703], [0.376, 0.44, 14.361], [9.266, 0.243, 22.189], [9.266, 9.306, 23.721], [2.062, 8.002, 17.082], [4.015, 9.621, 21.897], [7.515, 1.652, 21.707], [4.016, 8.155, 23.293], [0.435, 1.302, 19.583], [7.591, 1.845, 19.637], [0.512, 2.901, 23.293], [0.538, 4.451, 19.029], [5.759, 4.049, 23.716], [0.234, 7.506, 19.82], [8.709, 7.682, 17.42], [5.727, 2.087, 16.532], [7.517, 8.155, 23.294], [5.897, 8.88, 14.243], [5.763, 5.489, 22.192], [2.263, 5.49, 22.199], [1.28, 9.468, 15.365], [1.936, 2.909, 19.349], [0.515, 8.157, 23.298], [9.262, 1.61, 23.664], [4.426, 3.288, 17.645], [2.455, 0.549, 20.028], [5.576, 0.187, 15.842], [9.264, 5.492, 22.2], [7.518, 6.901, 21.711], [2.597, 9.779, 18.319], [-0.127, 7.999, 16.169], [5.826, 3.094, 19.716], [7.515, 4.375, 21.906], [7.518, 9.624, 21.901], [2.085, 8.247, 19.709], [2.265, 6.862, 23.669], [4.457, 8.723, 18.974], [2.26, 1.607, 23.654], [0.514, 4.376, 21.911], [5.768, 6.859, 23.664], [3.872, 2.147, 19.51], [0.607, 10.19, 18.472], [4.01, 4.372, 21.901], [7.513, 2.903, 23.293], [9.262, 4.052, 23.725], [5.636, 4.772, 18.383], [9.728, 5.625, 20.055], [0.51, 6.904, 21.715], [0.298, 6.548, 17.996], [0.641, 4.135, 17.061], [3.501, 7.082, 15.761], [5.436, 9.386, 15.422], [2.371, 0.046, 16.471], [5.066, 2.136, 12.255], [3.829, 5.416, 14.724], [7.61, 4.838, 16.565], [1.367, 4.676, 16.076], [3.759, 2.424, 12.58], [0.911, 7.12, 16.836], [3.609, 3.421, 13.505], [1.489, 6.073, 15.962], [4.221, 10.467, 11.084], [8.331, 0.12, 14.228], [4.823, 8.575, 16.354], [8.074, 4.801, 15.299], [2.582, 8.322, 14.496], [7.38, 9.459, 13.041], [9.056, 8.264, 19.197], [3.153, 4.267, 14.445]]}, "run_times": ["melt and quench of 2 cells with the learned potential PET-MAD, 64 runs (165 atoms): 2,003 to 8,393 s each on 4 vCPUs (AMD EPYC, Intel Xeon).", "r²SCAN relaxation, 128 runs (165 atoms): 113 to 844 s each on 16 vCPUs (AMD EPYC, Intel Xeon).", "HSE06 single point, 4 runs (165 atoms): 447 to 680 s each on 16 vCPUs (AMD EPYC, Intel Xeon)."]}